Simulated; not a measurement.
{"formula": "TaCo", "space_group": "P6_3/mmc", "property": "optical response and colour of a metal", "method": {"name": "r²SCAN", "program": "dft", "known_error": "In our tests on 21 metals, its reflectance near 633 nm missed the measured one by 4 percentage points in the median, but by 19 to 28 in copper, TiN and AuAl₂, and in an earlier test by 38 in VN."}, "notes": ["The spectrum is that of independent particles, without local fields or spin–orbit coupling. The free electrons' damping isn't calculated, but taken as 0.1 eV. The transitions between bands are smeared by 0.1 eV, and their lifetimes, which would smooth peaks and dips, are left out.", "A reflectance is a flat surface's at normal incidence, and the colour is that of its mirror reflection in daylight. They and ε are means over polarisations. The film is free-standing and has that mean ε, and the sunlight is AM1.5G. The sphere is far smaller than the wavelength, and a value for a range is a mean over photon energy.", "These are the figures of the magnetic order that is given, and can change much with that order. The plasma energy and colour can be far off if the moments are false.", "The lowest plasmon is taken as the first energy at which ε₁ rises through zero with an ε₂ under 2, or under 5 if that zero is sharp. The strongest peak of energy loss can lie far higher. Over 8 eV ε₁ often grazes zero, so the plasmon can be many eV wide, and another zero could have counted. Its energy hasn't been tested against measurement.", "The remaining notes are on the crystal's structure and ground state.", "r²SCAN puts the magnetic metals Cr, Fe and Co too low in energy beside many of their compounds, so one that has been made can seem unstable, most of all where that element is among its competing phases."], "caution": "The crystal's structure or ground state is in some doubt; see the notes after the results.", "values": {"unscreened_plasma_energy_of_free_electrons_eV": 2.9, "least_unscreened_plasma_energy_over_polarisations_eV": 2.54, "polarisation_of_plasmon_and_onset": "along c", "lowest_plasmon_eV": 21.27, "interband_onset_eV": null, "reflectance_percent": {"450 nm": 54, "550 nm": 57, "633 nm": 59, "650 nm": 59}, "permittivity_at_633_nm": {"ε1": 0.16, "ε2": 27}, "interband_ε2": {"0.5 eV": 69, "0.75 eV": 59, "1 eV": 54, "1.25 eV": 47, "1.5 eV": 36, "2 eV": 27, "3 eV": 21, "5 eV": 13}, "colour_CIELAB": {"L*": 80, "a*": 1, "b*": 3, "C*": 3}, "sunlight_absorbed_by_an_opaque_piece_percent": 39, "daylight_through_a_10_nm_film_percent": 17, "width_of_hyperbolic_range_eV": 0.0, "absorption_of_a_small_sphere_in_water_um2_per_um3": {"400 to 700 nm": 11, "700 to 1350 nm": 3.4}, "mean_interband_ε2_from_800_to_2500_nm": 52}, "structure": {"cell": {"a": 4.98, "c": 7.759}, "sites": [["Ta", "2a", 0, 0, 0], ["Ta", "4f", "1/3", "2/3", 0.0673], ["Co", "6h", 0.8227, 0.6454, 0.25]], "relaxed_in": "r²SCAN", "starting_structure": "a calculated one from the Open Quantum Materials Database"}, "ground_state": {"method": "r²SCAN", "program": "dft", "energy_above_hull_meV_per_atom": 95, "magnetic_order": "ferromagnetic", "kind_of_order_is_decided_in_this_method": false}, "notes_on_the_results": {"notes": ["The free electrons' plasma energy is 2.90 eV (2.5 across c and 3.5 along c). The plasmon is given for light polarised along c, where the crystal conducts best. That polarisation's ε₁ first rises through zero at 0.52 eV, but with an ε₂ of 72 that is too damped to count as a plasmon. The lowest zero that is sharp, or has little loss, is the plasmon at 21.27 eV.", "For light polarised along c, the ε₂ of the transitions between bands is already over 1 at 0.3 eV, the lowest energy that is looked at, so no onset is given. A clear window, in which it stays under 1 just above the plasmon, is looked for only where the plasmon lies under 5 eV.", "At 633 nm, by axis, ε is 0.57 + 27i across c and −0.66 + 29i along c.", "The absorption of a small sphere of it in water has no strong, clear peak between 0.5 and 5 eV, but rises to 40 μm² per μm³ by 5 eV. The sphere's plasmon needs ε₁ near −3.5 and a small ε₂.", "From 2.93 eV to 3.74 eV, ε₁ is negative for one polarisation and positive for another, and that is the widest of several such stretches. But to count as hyperbolic it has to be larger in size than ε₂ in both, and no such range is 0.05 eV wide. Within that stretch it comes nearest at 3.40 eV, where ε is −2.5 + 18i across c and 3.9 + 20i along c.", "The remaining notes are on the crystal's structure and ground state.", "The crystal lies 95 meV per atom above another structure of this formula, one built by analogy with a form of TaIr, in space group Pm-3m.", "The magnetic order is undecided, since the lowest states are too close to rank with confidence. DFT often gives a metal weak moments that the real one lacks, so this one's may not be real."]}, "run_times": {"this_property": ["r²SCAN single point with independent-particle optics (12 atoms, 700 k-points, 204 bands, k·p interpolation between the k-points, spin-polarised): 1.8 min on 16 vCPUs (Intel Xeon)."]}}